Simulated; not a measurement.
{"formula": "Y3Ir2In", "space_group": "P4/mmm", "property": "electric field gradients and quadrupole couplings", "method": {"name": "r²SCAN", "program": "dft", "known_error": "These runs use the DFT code's usual PAW data, as the ground state did."}, "notes": ["The gradients are for atoms at rest. Vzz is the tensor's principal value of largest size. A coupling is the size of eQVzz/h, for the isotope's tabulated quadrupole moment Q (Stone, IAEA, INDC(NDS)-0833, 2021). A site's number counts its element's sites in the structure's order.", "Spin–orbit coupling is left out, which can move the gradients at and beside Ir and In. In our tests it moved some heavy elements' by next to nothing, and Bi's in Bi₂Se₃ by over half.", "The gradients are those of the magnetic state, whose order, uneven filling of the orbitals or slight distortion can give a site a gradient or an asymmetry that the structure's symmetry forbids. Where it makes a site's atoms differ, the largest is given. An NQR line leaves out the hyperfine field of that order, which would split it."], "caution": "Some of these results are doubtful; see the notes after them.", "values": {"sites": {"Y1": {"Vzz_1e21_V_per_m2": -3.31, "asymmetry": 0.0}, "Y2": {"Vzz_1e21_V_per_m2": -0.34, "asymmetry": 0.0}, "Ir": {"Vzz_1e21_V_per_m2": 5.97, "asymmetry": 0.0, "Vzz_axis": "along c", "isotope": "191Ir", "quadrupole_coupling_size_MHz": 118, "highest_NQR_line_MHz": 58.9}, "In": {"Vzz_1e21_V_per_m2": -10.2, "asymmetry": 0.0, "isotope": "115In", "quadrupole_coupling_size_MHz": 189, "highest_NQR_line_MHz": 31.6}}}, "structure": {"cell": {"a": 3.382, "c": 11.691}, "sites": [["Y", "1a", 0, 0, 0], ["Y", "2g", 0, 0, 0.2968], ["Ir", "2h", 0.5, 0.5, 0.1524], ["In", "1d", 0.5, 0.5, 0.5]], "relaxed_in": "r²SCAN", "starting_structure": "a calculated one from the Alexandria database"}, "ground_state": {"method": "r²SCAN", "program": "dft", "energy_above_hull_meV_per_atom": 32, "magnetic_order": "antiferromagnetic", "kind_of_order_is_decided_in_this_method": false}, "notes_on_the_results": {"notes": ["By Löwdin's projections in the DFT code, Ir's d orbitals hold 8.13 electrons, and dxy + dx²−y² − (dxz + dyz)/2 − dz² is −0.07, with z along the axis of Vzz. These counts move charge from anions to cations, so they compare only between sites with like neighbours, and to about 0.03 electron. A positive imbalance makes Vzz more positive, but uneven p orbitals, which aren't counted, often outweigh it.", "The gradient at Ir is less sure than the known error says.", "At Y1, Y2 and In, a coarser mesh of k-points may change the gradient by up to a quarter, or by 0.04 × 10²¹ V/m² where it is small.", "The remaining notes are on the crystal's structure and ground state.", "The magnetic order is undecided, since the lowest states are too close to rank with confidence. DFT often gives a metal weak moments that the real one lacks, so this one's may not be real."]}, "run_times": {"this_property": ["r²SCAN single point with electric field gradients (6 atoms, 2,890 k-points, spin-polarised): 3.5 min on 4 vCPUs (Intel Xeon).", "r²SCAN single point with electric field gradients on a coarser k-mesh as a check (6 atoms, 1,352 k-points, spin-polarised): 3.2 min on 4 vCPUs (Intel Xeon).", "r²SCAN single point (6 atoms, 600 k-points, spin-polarised): 1.9 min on 4 vCPUs (AMD EPYC).", "Together these used 34 vCPU-minutes."]}}